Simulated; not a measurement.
{"formula": "LaCuON", "space_group": "P4/nmm", "property": "orbital make-up of the electronic states", "method": {"name": "r²SCAN, with Löwdin's projections of the states", "program": "our DFT code", "known_error": "In our tests on 61 crystals, our DFT code and VASP agreed within 0.05 eV on a centre and 1 point on a share nine times in ten, but another choice of orbitals often changes a share by 10 to 60% of itself, and typically moves a centre by 0.1 eV, or by 0.3 for an early metal's d and 0.7 for a metal's p."}, "notes": ["Our DFT code projects the states on free atoms' orbitals, made orthogonal by Löwdin's method, and our own script averages over energy, so counts and shares are approximate.", "A shell's centre is the mean energy of the middle 80% of its filled states, over all its element's atoms, and its marks are the means around their 10% and 90% points. Its count includes its share of the bonds, so a formally empty shell has one too.", "What a shell has below the lowest energy that is counted, as in the 2s bands of N, O and F, is left out, so its count can be short.", "Energies are from the Fermi level, and states are counted down to −12 eV. A shell may have gaps between its marks, so its centre is a mean and needn't be a level. Weight in a distant band can pull a mark far out, and the centre too.", "Densities of states are of both spins, and are converged to about 5%, except beside narrow peaks and in dips. Those at the Fermi level are averaged over about 0.1 eV, so beside a steep edge they take in its tail.", "The rest of the states lies in shells that aren't named, such as most elements' outer s, or in no orbital, as between the atoms. Most metals' empty p shells aren't projected on, so their neighbours' counts and shares take in part of that weight.", "The d shell of La is wide enough to take in part of the neighbours' states, so its weight in the filled states and at the Fermi level can be too high.", "The f shell of La is empty in the free atom, so its count is mixed in from other states, and its weight in the filled states and at the Fermi level depends much on the projection.", "The remaining notes are on the crystal's structure and ground state.", "r²SCAN can give a metal moments that are too large, or that the real one lacks, and can choose the wrong order."], "caution": "The crystal's structure or ground state is in some doubt; see the notes after the results.", "values": {"filled_shells": {"La 5d": {"electrons_per_atom": 1.3, "centre_eV": -4.23, "lower_mark_eV": -5.3, "upper_mark_eV": -1.8}, "La 4f": {"electrons_per_atom": 0.2, "centre_eV": -3.4, "lower_mark_eV": -4.7, "upper_mark_eV": -1.2}, "Cu 3d": {"electrons_per_atom": 9.4, "centre_eV": -3.23, "lower_mark_eV": -5.0, "upper_mark_eV": -1.5}, "O 2p": {"electrons_per_atom": 4.6, "centre_eV": -3.99, "lower_mark_eV": -4.9, "upper_mark_eV": -2.9}, "N 2p": {"electrons_per_atom": 4.3, "centre_eV": -3.34, "lower_mark_eV": -5.7, "upper_mark_eV": -0.6}}, "states_at_the_fermi_level_per_eV_per_atom": 0.12, "mean_states_per_eV_per_atom_in_ranges_from_the_fermi_level": {"−1.5 to 0 eV": 0.37, "−0.3 to 0 eV": 0.17, "0 to 0.3 eV": 0.16, "0 to 1.5 eV": 0.17}, "shares_at_the_fermi_level_percent": {"N 2p": 46, "Cu 3d": 30, "La 5d": 12, "La 4f": 3, "O 2p": 2, "the rest": 8}, "states_at_the_fermi_level_per_eV_per_atom_of_its_element": {"La 5d": 0.056, "La 4f": 0.013, "Cu 3d": 0.15, "O 2p": 0.009, "N 2p": 0.22}}, "structure": {"origin_choice": 2, "cell": {"a": 3.901, "c": 7.567}, "sites": [["La", "2c", 0.25, 0.25, 0.3293], ["Cu", "2a", 0.75, 0.25, 0], ["O", "2b", 0.75, 0.25, 0.5], ["N", "2c", 0.25, 0.25, 0.9105]], "relaxed_in": "r²SCAN", "starting_structure": "a calculated one from the Open Quantum Materials Database"}, "ground_state": {"method": "r²SCAN", "program": "our DFT code", "energy_above_hull_meV_per_atom": 382, "magnetic_order": "ferromagnetic", "kind_of_order_is_decided_in_this_method": false}, "notes_on_the_results": {"notes": ["Within 1.5 eV of the Fermi level the density of states, per eV and atom and averaged over about 0.1 eV, is highest (0.71) at −0.50 eV. It stays above half of that from −0.72 to −0.33 eV. Within 1.5 eV of the Fermi level it is lowest (0.000) at the upper end of that range.", "The remaining notes are on the crystal's structure and ground state.", "Started from a learned potential's guess instead, DFT relaxes the crystal into another form, with space group P4/nmm and 15.37 Å³ per atom, which is 42 meV per atom lower, and which the energy above the hull doesn't count.", "The magnetic order is undecided, since the lowest states are too close to rank with confidence."]}, "run_times": {"this_property": ["Our DFT code, r²SCAN single point with density of states (8 atoms, 405 k-points, 2,601-point k-mesh for the density of states, spin-polarised): 27 s on 16 vCPUs (AMD EPYC)."]}}